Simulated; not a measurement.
{"formula": "LaRhGa5", "space_group": "P4/mmm", "property": "plasma frequency and Fermi velocity", "method": {"name": "r²SCAN", "program": "The DFT code and BoltzTraP2 26.3.1", "known_error": "In our tests on 28 metals, its plasma frequencies missed the measured ones by 13% in the median and were mostly too high, most of all in the magnets Fe and FeSn, at 1.7 and 2.6 times the measured."}, "notes": ["BoltzTraP2 interpolated the bands from 360 irreducible k-points. The sums over the Fermi surface are at 300 K, without spin–orbit coupling. The plasma frequency is Drude's, unscreened. All electrons are taken to have one mean free path λ, which isn't calculated. Correlations that make electrons heavier are left out."], "structure": {"cell": {"a": 4.398, "c": 7.03}, "sites": [["La", "1a", 0, 0, 0], ["Rh", "1b", 0, 0, 0.5], ["Ga", "1c", 0.5, 0.5, 0], ["Ga", "4i", 0, 0.5, 0.3133]], "relaxed_in": "r²SCAN", "starting_structure": "a calculated one from the Open Quantum Materials Database"}, "values": {"plasma_frequency_eV": 4.96, "rms_fermi_velocity_1e5_m_per_s": 7.71, "resistivity_times_mean_free_path_1e-16_ohm_m2": 16.2, "lowest_plasma_frequency_eV": 4.06, "highest_plasma_frequency_eV": 5.35, "resistivity_times_mean_free_path_along_best_axis_1e-16_ohm_m2": 14.0, "resistivity_times_mean_free_path_along_worst_axis_1e-16_ohm_m2": 23.5}, "ground_state": {"method": "r²SCAN", "program": "dft", "energy_above_hull_meV_per_atom": 73, "magnetic_order": "none"}, "notes_on_the_results": {"notes": ["The plasma frequency is 5.35 eV in the ab plane and 4.06 along c, with a root mean square of 4.96. On their own k-mesh, these sums have 0.31 states per eV and atom at the Fermi level.", "The resistivity times λ is 14.0 × 10⁻¹⁶ Ω m² in the ab plane and 23.5 along c, with a harmonic mean of 16.2."]}, "run_times": {"this_property": ["r²SCAN single point with band energies, 2 runs (7 atoms, 384 k-points): 12 s (bands at 65 k-points) and 14 s (bands at 147 k-points) on 4 vCPUs (AMD EPYC).", "r²SCAN single point with band energies, 3 runs (7 atoms, 384 k-points): from 9 s to 10 s (both of those: bands at 320 k-points) on 16 vCPUs (AMD EPYC), summing to 28 s.", "BoltzTraP2, band interpolation and Boltzmann transport, 3 runs (7 atoms, 3 bands): from 6 s (147 irreducible k-points) to 9 s (360 irreducible k-points) on 4 vCPUs (AMD EPYC), summing to 22 s.", "Together these used 11 vCPU-minutes."]}}